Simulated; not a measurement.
{"formula": "Ba3Sr2Ti5O15", "space_group": "C2/m", "property": "the band gap in LAK, TASK, mTASK or HLE17, semilocal stand-ins for a hybrid", "method": {"name": "a meta-GGA made for gaps, starting from the crystal as relaxed in r²SCAN", "program": "VASP 6.6.1", "settings": {"functional": "mTASK"}, "run_in": "mTASK", "in_general": "Each meta-GGA is self-consistent on the ground state's structure and magnetic order, without spin–orbit coupling. Against measured gaps, our mean signed errors for s–p semiconductors and for insulators over 4.5 eV were: TASK +0.1 and −0.5 eV, mTASK +0.4 and +0.5, LAK −0.2 and −2.4, HLE17 −0.3 and −1.7, and r²SCAN −0.6 and −2.5. All were low for oxides with empty d shells, and TASK averaged −0.7 in oxides and fluorides. VASP gives the levels, and our own scripts find the band edges. Any check in GPAW calls Libxc through a wrapper of our own for LAK and HLE17, and makes some of its PAW files afresh.", "caveats": ["The real crystal has Ba and Sr at random. This is an ordered model of it, in a supercell of five formula units, which isn't cubic."]}, "structure": {"cell": {"a": 16.79, "b": 5.602, "c": 6.861, "beta": 105.8}, "sites": [["Ba", "2a", 0, 0, 0], ["Ba", "4i", 0.4002, 0, 0.6016], ["Sr", "4i", 0.1997, 0, 0.8006], ["Ti", "2c", 0, 0, 0.5], ["Ti", "4i", 0.2011, 0, 0.2999], ["Ti", "4i", 0.3978, 0, 0.0995], ["O", "2b", 0, 0.5, 0], ["O", "4f", 0.25, 0.25, 0.5], ["O", "4i", 0.1006, 0, 0.3996], ["O", "4i", 0.2994, 0, 0.1989], ["O", "8j", 0.0523, 0.2475, 0.7002], ["O", "8j", 0.1533, 0.2504, 0.0971]], "relaxed_in": "r²SCAN", "starting_structure": "a guess, made by putting Sr on some of the Ba sites of a supercell of BaTiO3"}, "values": {"band_gap_in_mTASK_in_eV": 2.81, "excess_of_the_least_direct_gap_over_the_band_gap_in_mTASK_in_eV": 0.11}, "notes_on_the_results": {"notes": ["Band gap in mTASK, by VASP, on the structure that r²SCAN gave: 2.81 eV, indirect, from the zone-boundary point k = (1, 0, −0.5) to Γ. The least direct gap is 2.93 eV, at a point near k = (0.1, 0.06, 0.12). Here k is in the reciprocal axes of the conventional cell.", "Band gap in r²SCAN itself, by our DFT code in the ground state: 2.20 eV, indirect, from the zone-boundary point k = (1, 0, −0.5) to Γ."]}, "run_times": {"this_calculation": ["VASP, mTASK ground state and band-edge search (25 atoms, 36 k-points): 28 min on 16 vCPUs (Intel Xeon)."]}}